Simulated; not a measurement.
{"formula": "YMg8Cu4", "space_group": "I4/mmm", "property": "electric field gradients and quadrupole couplings", "method": {"name": "r²SCAN", "program": "dft", "known_error": "In our tests on 74 crystals, 83 quadrupole couplings of various elements lay typically 10% from the measured ones, and within 25% four times in five, though small ones can be far off."}, "notes": ["The gradients are for atoms at rest. Vzz is the tensor's principal value of largest size. A coupling is the size of eQVzz/h, for the isotope's tabulated quadrupole moment Q (Stone, IAEA, INDC(NDS)-0833, 2021). A site's number counts its element's sites in the structure's order."], "caution": "Some of these results are doubtful; see the notes after them.", "values": {"sites": {"Y": {"Vzz_1e21_V_per_m2": -0.34, "asymmetry": 0.0}, "Mg1": {"Vzz_1e21_V_per_m2": -0.68, "asymmetry": 0.76, "isotope": "25Mg", "quadrupole_coupling_size_MHz": 3.26, "highest_NQR_line_MHz": 0.896}, "Mg2": {"Vzz_1e21_V_per_m2": 1.05, "asymmetry": 0.8, "isotope": "25Mg", "quadrupole_coupling_size_MHz": 5.07, "highest_NQR_line_MHz": 1.39}, "Cu": {"Vzz_1e21_V_per_m2": 2.07, "asymmetry": 0.99, "isotope": "63Cu", "quadrupole_coupling_size_MHz": 11.0, "highest_NQR_line_MHz": 6.34}}}, "structure": {"cell": {"a": 9.46, "c": 5.352}, "sites": [["Y", "2a", 0, 0, 0], ["Mg", "8i", 0.3413, 0, 0], ["Mg", "8j", 0.2841, 0.5, 0], ["Cu", "8f", 0.25, 0.25, 0.25]], "relaxed_in": "r²SCAN", "starting_structure": "a calculated one from the Alexandria database"}, "ground_state": {"method": "r²SCAN", "program": "dft", "energy_above_hull_meV_per_atom": 40, "magnetic_order": "none"}, "notes_on_the_results": {"notes": ["By Löwdin's projections, Cu's d orbitals hold 9.83 electrons, and dxy + dx²−y² − (dxz + dyz)/2 − dz² is −0.01, with z along the axis of Vzz. These counts move charge from anions to cations, so they compare only between sites with like neighbours, and to about 0.03 electron. A positive imbalance makes Vzz more positive, but uneven p orbitals, which aren't counted, often outweigh it.", "At Y, Mg1 and Mg2, a coarser mesh of k-points may change the gradient by up to a quarter, or by 0.04 × 10²¹ V/m² where it is small.", "Where the asymmetry is near 1, Vzz's sign and axis say little."]}, "run_times": {"this_property": ["r²SCAN single point with electric field gradients (13 atoms, 768 k-points): 10 s on 16 vCPUs (AMD EPYC).", "r²SCAN single point with electric field gradients (13 atoms, 360 k-points): 26 s on 4 vCPUs (AMD EPYC).", "r²SCAN single point (13 atoms, 360 k-points): 25 s on 4 vCPUs (AMD EPYC).", "Together these used 6.1 vCPU-minutes."]}}